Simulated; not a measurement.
{"formula": "CeIr2Sn2", "space_group": "P4/nmm", "property": "electric field gradients and quadrupole couplings", "method": {"name": "r²SCAN", "program": "dft", "known_error": "These runs use the DFT code's usual PAW data, as the ground state did."}, "notes": ["The gradients are for atoms at rest. Vzz is the tensor's principal value of largest size. A coupling is the size of eQVzz/h, for the isotope's tabulated quadrupole moment Q (Stone, IAEA, INDC(NDS)-0833, 2021). A site's number counts its element's sites in the structure's order.", "Spin–orbit coupling is left out, which can move the gradients at and beside Ce, Ir and Sn. In our tests it moved some heavy elements' by next to nothing, and Bi's in Bi₂Se₃ by over half.", "The remaining notes are on the crystal's structure and ground state.", "r²SCAN leaves the 4f electron of trivalent Ce at the Fermi level, which can make an insulator a metal. A partly filled 4f shell has several states in r²SCAN, and a calculation can end in one that is up to 0.1 eV per atom above the lowest.", "r²SCAN can give a metal moments that are too large, or that the real one lacks, and can choose the wrong order."], "caution": "Some of these results are doubtful; see the notes after them.", "structure": {"origin_choice": 2, "cell": {"a": 4.457, "c": 10.874}, "sites": [["Ce", "2c", 0.25, 0.25, 0.2494], ["Ir", "2a", 0.75, 0.25, 0], ["Ir", "2c", 0.25, 0.25, 0.6335], ["Sn", "2b", 0.75, 0.25, 0.5], ["Sn", "2c", 0.25, 0.25, 0.8701]], "relaxed_in": "r²SCAN", "starting_structure": "a calculated one from the Materials Project"}, "values": {"sites": {"Ce": {"Vzz_1e21_V_per_m2": null}, "Ir1": {"Vzz_1e21_V_per_m2": 1.65, "asymmetry": 0.03, "Vzz_axis": "along c", "isotope": "191Ir", "quadrupole_coupling_size_MHz": 32.5, "highest_NQR_line_MHz": 16.3}, "Ir2": {"Vzz_1e21_V_per_m2": -3.9, "asymmetry": 0.02, "Vzz_axis": "along c (towards a neighbouring Sn)", "isotope": "191Ir", "quadrupole_coupling_size_MHz": 77.0, "highest_NQR_line_MHz": 38.5}, "Sn1": {"Vzz_1e21_V_per_m2": -7.56, "asymmetry": 0.01}, "Sn2": {"Vzz_1e21_V_per_m2": -8.66, "asymmetry": 0.01}}}, "ground_state": {"method": "r²SCAN", "program": "dft", "energy_above_hull_meV_per_atom": 29, "magnetic_order": "antiferromagnetic", "kind_of_order_is_decided_in_this_method": false}, "notes_on_the_results": {"notes": ["In 10²¹ V/m², Vzz comes out as +6.49 (asymmetry 0.01) at Ce. That isn't given as a value, since the f shell may be partly filled, and this calculation can't be relied on for which of its orbitals are filled.", "At Ir1, a coarser mesh of k-points changes the gradient by 7%.", "At Ir2, a coarser mesh of k-points changes the gradient by 7%.", "By Löwdin's projections in the DFT code, Ir1's d orbitals hold 8.17 electrons, and dxy + dx²−y² − (dxz + dyz)/2 − dz² is −0.17, with z along the axis of Vzz; Ir2's d orbitals hold 8.25 electrons, and dxy + dx²−y² − (dxz + dyz)/2 − dz² is −0.03, with z along the axis of Vzz. These counts move charge from anions to cations, so they compare only between sites with like neighbours, and to about 0.03 electron. A positive imbalance makes Vzz more positive, but uneven p orbitals, which aren't counted, often outweigh it.", "The gradient at Ir1 and Ir2 is less sure than the known error says.", "At Sn1 and Sn2, a coarser mesh of k-points may change the gradient by up to a quarter, or by 0.04 × 10²¹ V/m² where it is small.", "The gradients are those of the magnetic state, whose order, uneven filling of the orbitals or slight distortion can give a site a gradient or an asymmetry that the structure's symmetry forbids. Where it makes a site's atoms differ, the largest is given. Vzz runs from +1.16 to +1.65 at Ir1. An NQR line leaves out the hyperfine field of that order, which would split it.", "The remaining notes are on the crystal's structure and ground state.", "The magnetic order is undecided, since the lowest states are too close to rank with confidence."]}, "run_times": {"this_property": ["r²SCAN single point with electric field gradients (40 atoms, 112 k-points, spin-polarised): 10 min on 16 vCPUs (Intel Xeon).", "r²SCAN single point with electric field gradients on a coarser k-mesh as a check (40 atoms, 60 k-points, spin-polarised): 3.7 min on 16 vCPUs (Intel Xeon).", "r²SCAN single point (40 atoms, 96 k-points, spin-polarised): 11 min on 16 vCPUs (AMD EPYC).", "Together these used 6.7 vCPU-hours."]}}